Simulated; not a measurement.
{"series": "Binding of C₂H₄NO₂⁻, to give Pd(II) with n × glycinate, at a net charge of +2 − n", "what_changes": "the number of ligands, n", "about": "These values are gathered from the members' own records, and the series may have further members that aren't given here. A pair of members is compared in the methods that have both. The methods disagree on it if two put it in opposite orders, each by more than any stated margin, and it's otherwise too close to tell if one is within that margin. Signs are counted likewise. A percentage is null where the mean size is within the margin. Agreement between methods doesn't show that they're right.", "quantities": [{"quantity": "log₁₀ K of binding, with 12 outer waters", "methods_and_checks": ["Single points in def2-TZVPD and SMD water, with any CCSD(T) in a local approximation (DLPNO) and near its basis limit, on B3LYP-D4's structures and vibrations of the lowest forms that a learned potential proposed, at 25 °C. Any CCSD(T) has ωB97M-V's outer waters. All methods share their arrangements, which scatter by about 6 kJ/mol a solute, so small differences between members may be chance. Against 553 binding constants that were measured, or follow from measured constants, ωB97M-V's values with 12 outer waters were 2.5 powers of ten off on average (50% of their mean size), with a mean error of +1.8. The other methods' average misses were: PBE0-D3(BJ) 3.3, r²SCAN-D4 2.9, CCSD(T) 2.5 (on 131). Between like-charged cases that differ only in the ion or the ligand, the 2741 changes were off by 67% of their measured mean size, and 92% of the 1754 of a power of ten or more had the right sign. Within one oxidation state, the 2708 changes were off by 67% of their measured mean size, and 92% of the 1736 of a power of ten or more had the right sign. The check of ωB97M-V, whose marks were 2 powers of ten, 50% and 85%, was missed."], "members": [{"member": "n = 1", "note": "[Pd(H₂O)₄]²⁺ + C₂H₄NO₂⁻ ⇌ [Pd(C₂H₄NO₂)(H₂O)₂]⁺ + 2 H₂O. Its record lists a doubt.", "ωB97M-V": 14.9, "PBE0-D3(BJ)": 16.1, "r²SCAN-D4": 15.0, "CCSD(T)": 18.3}, {"member": "n = 2", "note": "[Pd(C₂H₄NO₂)(H₂O)₂]⁺ + C₂H₄NO₂⁻ ⇌ [Pd(C₂H₄NO₂)₂] + 2 H₂O. Its record lists a doubt.", "ωB97M-V": 12.2, "PBE0-D3(BJ)": 13.5, "r²SCAN-D4": 11.7, "CCSD(T)": 13.5}], "agreement": {"margin": 0.5, "all methods": {"on_each_member's_sign": {"agree": 2, "disagree": 0}, "on_each_pair's_order": {"agree": 1, "disagree": 0}}, "PBE0-D3(BJ) against ωB97M-V": {"on_each_member's_sign": {"agree": 2, "disagree": 0}, "on_each_pair's_order": {"agree": 1, "disagree": 0}, "mean_difference": 1.25, "mean_absolute_difference_as_percent_of_the_mean_size": 9.2, "mean_absolute_difference_in_changes_between_members_as_percent_of_their_mean_size": 3.7}, "r²SCAN-D4 against ωB97M-V": {"on_each_member's_sign": {"agree": 2, "disagree": 0}, "on_each_pair's_order": {"agree": 1, "disagree": 0}, "mean_difference": -0.2, "mean_absolute_difference_as_percent_of_the_mean_size": 2.2, "mean_absolute_difference_in_changes_between_members_as_percent_of_their_mean_size": 22.2}, "CCSD(T) against ωB97M-V": {"on_each_member's_sign": {"agree": 2, "disagree": 0}, "on_each_pair's_order": {"agree": 1, "disagree": 0}, "mean_difference": 2.35, "mean_absolute_difference_as_percent_of_the_mean_size": 17.3, "mean_absolute_difference_in_changes_between_members_as_percent_of_their_mean_size": 77.8}}}, {"quantity": "log₁₀ K of binding, with no outer waters", "methods_and_checks": ["Single points in def2-TZVPD and SMD water, with any CCSD(T) in a local approximation (DLPNO) and near its basis limit, on B3LYP-D4's structures and vibrations of the lowest forms that a learned potential proposed, at 25 °C. Each species' form was chosen by ωB97M-V, allowing for outer waters, and so needn't be its lowest without them, or in another method. Against 553 binding constants that were measured, or follow from measured constants, ωB97M-V's values with no outer waters were 9.3 powers of ten off on average (185% of their mean size), with a mean error of +9.3. The other methods' average misses were: PBE0-D3(BJ) 10.0, r²SCAN-D4 10.1, LC-ωPBE-D3(BJ) 10.4, CCSD(T) 9.1 (on 188). Between like-charged cases that differ only in the ion or the ligand, the 2741 changes were off by 121% of their measured mean size, and 93% of the 1754 of a power of ten or more had the right sign. Within one oxidation state, the 2708 changes were off by 120% of their measured mean size, and 93% of the 1736 of a power of ten or more had the right sign. The check of ωB97M-V, whose marks were 2 powers of ten, 50% and 85%, was missed."], "members": [{"member": "n = 1", "note": "[Pd(H₂O)₄]²⁺ + C₂H₄NO₂⁻ ⇌ [Pd(C₂H₄NO₂)(H₂O)₂]⁺ + 2 H₂O. Its record lists a doubt.", "ωB97M-V": 28.1, "PBE0-D3(BJ)": 30.0, "r²SCAN-D4": 30.4, "LC-ωPBE-D3(BJ)": 29.7, "CCSD(T)": 31.5}, {"member": "n = 2", "note": "[Pd(C₂H₄NO₂)(H₂O)₂]⁺ + C₂H₄NO₂⁻ ⇌ [Pd(C₂H₄NO₂)₂] + 2 H₂O. Its record lists a doubt.", "ωB97M-V": 20.6, "PBE0-D3(BJ)": 22.0, "r²SCAN-D4": 22.1, "LC-ωPBE-D3(BJ)": 22.1, "CCSD(T)": 21.9}], "agreement": {"margin": 0.5, "all methods": {"on_each_member's_sign": {"agree": 2, "disagree": 0}, "on_each_pair's_order": {"agree": 1, "disagree": 0}}, "PBE0-D3(BJ) against ωB97M-V": {"on_each_member's_sign": {"agree": 2, "disagree": 0}, "on_each_pair's_order": {"agree": 1, "disagree": 0}, "mean_difference": 1.65, "mean_absolute_difference_as_percent_of_the_mean_size": 6.8, "mean_absolute_difference_in_changes_between_members_as_percent_of_their_mean_size": 6.7}, "r²SCAN-D4 against ωB97M-V": {"on_each_member's_sign": {"agree": 2, "disagree": 0}, "on_each_pair's_order": {"agree": 1, "disagree": 0}, "mean_difference": 1.9, "mean_absolute_difference_as_percent_of_the_mean_size": 7.8, "mean_absolute_difference_in_changes_between_members_as_percent_of_their_mean_size": 10.7}, "LC-ωPBE-D3(BJ) against ωB97M-V": {"on_each_member's_sign": {"agree": 2, "disagree": 0}, "on_each_pair's_order": {"agree": 1, "disagree": 0}, "mean_difference": 1.55, "mean_absolute_difference_as_percent_of_the_mean_size": 6.4, "mean_absolute_difference_in_changes_between_members_as_percent_of_their_mean_size": 1.3}, "CCSD(T) against ωB97M-V": {"on_each_member's_sign": {"agree": 2, "disagree": 0}, "on_each_pair's_order": {"agree": 1, "disagree": 0}, "mean_difference": 2.35, "mean_absolute_difference_as_percent_of_the_mean_size": 9.7, "mean_absolute_difference_in_changes_between_members_as_percent_of_their_mean_size": 28.0}}}, {"quantity": "the product's shortest bond from the centre to that ligand, in Å", "methods_and_checks": ["B3LYP-D4 in C-PCM water, with no outer waters. Each species' form was chosen by ωB97M-V, allowing for outer waters, and so needn't be its lowest without them, or in another method."], "members": [{"member": "n = 1", "note": "In [Pd(C₂H₄NO₂)(H₂O)₂]⁺.", "B3LYP-D4": 1.984}, {"member": "n = 2", "note": "In [Pd(C₂H₄NO₂)₂].", "B3LYP-D4": 2.019}]}]}